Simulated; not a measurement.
{"fragment": "CNH", "formula": "CHN", "face": "C54-TiSi₂(111)", "about": "Part of a network of reactions for the thermal atomic layer deposition of TiSi2 on itself. The slab was cut from the crystal at rev-vdW-DF2's lattice (a = 4.805, b = 8.267, c = 8.541 Å), and is 6.9 Å thick, with its lowest 42% of atoms held and Si outermost. In rev-vdW-DF2 it had the lowest surface energy of 26 endings of 9 low-index faces that aren't polar, each in its smallest cell, at chemical potentials midway between those of the film's equilibria with its two neighbouring solids. In rev-vdW-DF2's tests of this slab with Cl, CO and an adatom, a finer k-mesh than the energies' moved an energy of adsorption by up to 0.01 eV (1.1%), a wider cell (where the site was the same) by 0.006 eV (0.5%), and more held layers by 0.04 eV (3.5%), where the percentages are of those energies' mean size. The film is taken to be this form of the crystal, though it may grow in another, or be amorphous.", "method": "Plane-wave PAW DFT. rev-vdW-DF2 made the structures and vibrations, from starts that learned potentials proposed, and r²SCAN+rVV10, optB88-vdW and RPBE are single points on those structures. optB88-vdW is close kin to rev-vdW-DF2, so their agreement shows little, and RPBE has no dispersion, so it binds large fragments too weakly. A star marks what is adsorbed. Each fragment is alone in its cell on a clean face, where a film that grows is crowded and rough. Energies are electronic, with no zero-point energy unless they say so. The slab is Ti24Si48, with its lowest 30 atoms held, in a cell of 1.36 nm² by 22.5 Å, with a dipole correction. Its k-mesh is 2×2 shifted for structures and 3×3 for energies, which are extrapolated from a Gaussian smearing of 0.2 eV. Each energy had a search for lower electronic states. rev-vdW-DF2's also tested for a magnet, and the other methods have spin only where it found one. Free molecules and solids were relaxed in rev-vdW-DF2 too, in cells and meshes of their own, and each method has one cutoff for them and the slab. Atoms count as bonded within 1.22 times the sum of their covalent radii plus 0.1 Å, and hollows of different stacking aren't told apart. Wavenumbers are with the slab held still, so by the reduced mass the stretch of a bond to one of its atoms is too low, by up to about half where that atom is much the lighter.", "search": "The learned potential PET-MAD relaxed 40 starts, which were made by docking it at random sites. It then tried 16 changes to the lowest. Another learned potential relaxed 96 more starts. DFT relaxed 5 of the proposed structures.", "known_errors": ["Against 9 binding energies of H, O and small molecules on Ru, Rh and Ir, derived from measurements, the mean absolute error was 0.33 eV (29% of the mean size) in rev-vdW-DF2, 0.49 (43%) in r²SCAN+rVV10, 0.33 (29%) in optB88-vdW and 0.29 (25%) in RPBE. In rev-vdW-DF2, all of them were too strong. RPBE's error is mostly that of NH₃ and two alkanes, which it binds too weakly or not at all. In rev-vdW-DF2, 7 differences between them of over 0.2 eV (0.61 on average) were 25% off, and 100% had the right sign. So rev-vdW-DF2 missed our pass mark (0.2 eV and 25%, with differences under 50% off and 85% right in sign). Trends between faces are barely tested. No measured case had a halogen, a precursor or a large ligand, or was on Mo or a compound.", "A random 75 early fragments were searched again, about three times as hard and from another seed. In rev-vdW-DF2 that found a state over 0.1 eV lower (3% of a mean formation energy) in 6 of them, by at most 0.8 eV. The larger ones among them had had about 50 to 65 starts on PET-MAD, where later ones have 112."], "formation_energy_eV": {"reaction": "CH4(g) + NH3(g) → CNH* + 3 H2(g)", "rev-vdW-DF2": 2.09, "r²SCAN+rVV10": 2.46, "optB88-vdW": 2.06, "RPBE": 2.96, "range": "0.90 eV, 38% of their mean size (0.40 eV without RPBE)", "signs": "agree"}, "in_rev-vdW-DF2": {"bonded": "C to 2 Si and 2 Ti; N to 1 Si and 1 Ti", "bonds_to_the_slab_Å": {"C1–Si(s)": [1.91, 1.93], "C1–Ti(s)": [2.19, 2.23], "N2–Si(s)": [1.83], "N2–Ti(s)": [2.22]}, "own_bonds_Å": {"C1–N2": 1.42, "N2–H3": 1.02}, "bader_charge_e": -2.38, "bader_charges_e": {"C1": -1.33, "N2": -1.44, "H3": 0.39}, "work_function_eV": {"clean": 4.68, "with_it": 4.38}, "d_band_centre_of_the_bonded_atoms_when_clean_eV": 1.08, "largest_move_of_a_slab_atom_Å": 0.96, "wavenumbers_cm-1": "314 356 465 514 536 607 1117 1182 3352", "poses_and_their_eV_above_it_on_the_structures_mesh": [["C to 2 Si and 2 Ti; N to 1 Si and 1 Ti", 0.0], ["C to 1 Si and 2 Ti; N to 1 Si and 1 Ti", 0.03], ["C to 1 Si and 2 Ti; N to 1 Si and 1 Ti", 0.05], ["C to 2 Si and 2 Ti; N to 1 Si and 1 Ti", 0.05]], "structure_Å": "C1 0.00 0.00 0.06; N2 -0.89 0.71 0.90; H3 -1.18 0.33 1.81; Ti(s) 0.85 0.83 -1.78; Ti(s) -1.99 0.11 -0.93; Si(s) -0.29 -1.75 -0.64; Si(s) 1.78 -0.73 0.26; Si(s) -0.94 2.41 0.23"}, "notes_on_the_results": {"doubts": ["It moves an atom of the slab by 0.96 Å, so it doesn't simply lie on the face as that was cut."]}, "run_times": ["a search for a fragment's poses with the learned potential PET-MAD (75 atoms): 228 s on 16 vCPUs (AMD EPYC).", "relaxations with a learned potential, and not DFT (75 atoms): 14 s on one shared H100.", "rev-vdW-DF2 relaxation of a slab, 6 runs (72 to 75 atoms): 25 to 96 s each on 16 vCPUs (AMD EPYC).", "rev-vdW-DF2 single point on a slab, with a search for lower electronic states, 4 runs (72 to 75 atoms): 15 to 309 s each on 16 vCPUs (AMD EPYC).", "r²SCAN+rVV10 single point on a slab, with a search for lower electronic states, 2 runs (72 to 75 atoms): 68 to 131 s each on 16 vCPUs (AMD EPYC).", "optB88-vdW single point on a slab, with a search for lower electronic states, 2 runs (72 to 75 atoms): 23 to 35 s each on 16 vCPUs (AMD EPYC).", "RPBE single point on a slab, with a search for lower electronic states, 2 runs (72 to 75 atoms): 31 to 39 s each on 16 vCPUs (AMD EPYC).", "rev-vdW-DF2 force constants of an adsorbate by finite differences in the DFT code (75 atoms): 215 s on 16 vCPUs (AMD EPYC)."]}